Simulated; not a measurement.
{"material": "amorphous Pr₀.₉Hf₀.₁O₁.₅₅ on InGaAs₂", "family": "amorphous insulators on silicon, germanium and other cubic channels", "design": {"channel": "InGaAs2", "host": "Pr", "guest": "Hf", "share": 0.1, "nitrogen": 0}, "what": "one periodic stack of amorphous Pr₀.₉Hf₀.₁O₁.₅₅ and InGaAs₂(001), with two interfaces", "formula": "Ga24Hf5In24Pr46As40O91", "method": "A stack is periodic, with two abrupt interfaces on InGaAs₂(001), and has no native oxide, interlayer, hydrogen or fixed charge. Both of the channel's faces end in Ga and In. The insulator has just enough extra anions to take the electrons of the faces' cut bonds. The channel is an unstrained, ordered cell of eight atoms, and not a random alloy. The insulator was melted and quenched between the faces by the learned potential PET-MAD, with every mass set to 25 u, under restraints that keep the channel whole, its back bonds free of anions, the anions apart and the film unpolarised. Then r²SCAN relaxed it for up to about eight steps at one k-point, with the channel's inner planes held, and lined up the two sides by the potentials at their atoms. The insulator's edges are medians over 6 cells of the glass alone, which PET-MAD quenched and r²SCAN relaxed. They are from PBE0 with 1/ε∞ of exact exchange, in one snapshot of PET-MAD's zero-point and 300 K vibrations. The channel's edges are HSE06's at r²SCAN's lattice, with the valence edge raised as spin–orbit coupling raises r²SCAN's. The code is our DFT code, but for the channel's lattice and spin–orbit shift and the glass's ε∞, which are VASP's.", "check_against_measurements": {"summary": "This method failed its check, against internal photoemission from one group on 12 channels and photoemission from seven groups on silicon. Between channels, a change in the insulator's conduction edge over the channel's valence edge was 0.68 eV off (root mean square), where 0.5 was allowed and predicting no change gives 0.70. A change of insulator was 0.69 eV off for electrons, against 0.64, and 0.87 for holes, against 0.92. Without silica, both were about twice as far off as predicting no change. Against internal photoemission, the conduction edges of insulators other than silica lay 0.5 eV too low on silicon, on average, and 0.5 eV too high on germanium. Barriers for holes were 0.7 eV too high on average, and Al₂O₃'s and HfO₂'s on silicon 0.9 to 2.3 eV too high. Nine of the alloy channels weren't compared, SiGe among them. The channel's gap, which the barrier for electrons subtracts, is unchecked, as are the density, the permittivity and the bonds.", "properties": {}}, "known_limit": "Where our DFT code holds a lanthanide's 4f shell in the core, it uses pslibrary's PAW files with an added f projector. That projector was set by agreement with VASP, so a repeat in VASP isn't wholly independent.", "caveats": ["The potential feels no long-range field, and it sets where the ions near the interface end up, and so the interface's dipole. Melting eight pairs again in r²SCAN moved their mean barriers by up to 0.7 eV, and the standard errors leave that out.", "A stack has a gap if r²SCAN gives it over 0.3 eV at its one k-point. The others are averaged in, and the mean is unsound if they are the majority.", "The learned potential treated Pr as La. DFT has Pr with its 4f shell in the core, so the edges leave out any 4f levels.", "By our own rule, a cell is partly crystallised if its cations' strongest Bragg peak is over half a perfect crystal's. Glassy ones have 0.15 to 0.4 of it, and some lie between.", "The hybrid's gaps of these glasses can miss those of real films by about 2 eV either way. Silica's is 9.9 eV against a measured 8.9 (Afanas'ev and Stesmans, 2000)."], "this_stack": {"electron_barrier_ev": 2.697, "hole_barrier_ev": 1.625, "r2scan_gap_at_one_k_point_ev": 1.192}, "mean_of_all_stacks": {"electron_barrier_ev": 2.492, "hole_barrier_ev": 1.83, "percent_with_a_gap": 100.0}, "partly_crystallised": false, "strongest_bragg_peak_of_the_cations": 0.268, "mean_atom_of_the_channel_faces": {"bonds_to_insulator_anions": 2.062, "bonds_to_insulator_cations": 0.062, "bonds_along_the_face": 0.0, "share_with_under_four_bonds": 0.062}, "largest_force_left_ev_angstrom": 0.456, "quench_ps": 13.8, "structure_from_learned_potential": {"lattice_angstrom": [[11.782, 0.0, 0.0], [0.0, 11.782, 0.0], [0.0, 0.0, 34.431]], "sites_fractional": [["Ga", 0.0133, 0.0064, 0.4184], ["In", 0.2344, 0.2261, 0.4326], ["Ga", 0.9904, 0.4853, 0.4184], ["In", 0.2722, 0.7694, 0.4283], ["Ga", 0.4966, 0.9947, 0.4218], ["In", 0.7609, 0.2712, 0.4433], ["Ga", 0.5207, 0.5063, 0.4285], ["In", 0.7364, 0.728, 0.4316], ["As", 0.1246, 0.3669, 0.3842], ["As", 0.3875, 0.1358, 0.3858], ["As", 0.122, 0.866, 0.3827], ["As", 0.3917, 0.6259, 0.3867], ["As", 0.6253, 0.3698, 0.3875], ["As", 0.8791, 0.137, 0.3873], ["As", 0.6253, 0.8709, 0.3841], ["As", 0.8838, 0.6313, 0.383], ["Ga", 0.9975, 0.2474, 0.342], ["In", 0.2538, 0.0037, 0.3428], ["Ga", 0.0012, 0.7503, 0.3408], ["In", 0.255, 0.5041, 0.3427], ["Ga", 0.5064, 0.258, 0.3432], ["In", 0.7561, 0.0062, 0.3427], ["Ga", 0.5024, 0.7499, 0.3421], ["In", 0.7478, 0.4985, 0.3427], ["As", 0.1151, 0.125, 0.2994], ["As", 0.385, 0.375, 0.2994], ["As", 0.1151, 0.625, 0.2994], ["As", 0.385, 0.875, 0.2994], ["As", 0.6151, 0.125, 0.2994], ["As", 0.885, 0.375, 0.2994], ["As", 0.6151, 0.625, 0.2994], ["As", 0.885, 0.875, 0.2994], ["Ga", 0.0, 0.0, 0.2566], ["In", 0.25, 0.25, 0.2566], ["Ga", 0.0, 0.5, 0.2566], ["In", 0.25, 0.75, 0.2566], ["Ga", 0.5, 0.0, 0.2566], ["In", 0.75, 0.25, 0.2566], ["Ga", 0.5, 0.5, 0.2566], ["In", 0.75, 0.75, 0.2566], ["As", 0.1151, 0.375, 0.2139], ["As", 0.385, 0.125, 0.2139], ["As", 0.1151, 0.875, 0.2139], ["As", 0.385, 0.625, 0.2139], ["As", 0.6151, 0.375, 0.2139], ["As", 0.885, 0.125, 0.2139], ["As", 0.6151, 0.875, 0.2139], ["As", 0.885, 0.625, 0.2139], ["Ga", 0.0, 0.25, 0.1711], ["In", 0.25, 0.0, 0.1711], ["Ga", 0.0, 0.75, 0.1711], ["In", 0.25, 0.5, 0.1711], ["Ga", 0.5, 0.25, 0.1711], ["In", 0.75, 0.0, 0.1711], ["Ga", 0.5, 0.75, 0.1711], ["In", 0.75, 0.5, 0.1711], ["As", 0.1151, 0.125, 0.1283], ["As", 0.385, 0.375, 0.1283], ["As", 0.1151, 0.625, 0.1283], ["As", 0.385, 0.875, 0.1283], ["As", 0.6151, 0.125, 0.1283], ["As", 0.885, 0.375, 0.1283], ["As", 0.6151, 0.625, 0.1283], ["As", 0.885, 0.875, 0.1283], ["Ga", 0.9962, 0.0023, 0.0845], ["In", 0.2498, 0.2522, 0.0861], ["Ga", 0.9974, 0.501, 0.0865], ["In", 0.251, 0.7505, 0.0845], ["Ga", 0.5025, 0.996, 0.0843], ["In", 0.753, 0.2467, 0.0846], ["Ga", 0.5008, 0.4961, 0.0849], ["In", 0.7423, 0.7589, 0.0839], ["As", 0.1155, 0.3796, 0.0434], ["As", 0.3933, 0.136, 0.0434], ["As", 0.1167, 0.8805, 0.0397], ["As", 0.3824, 0.6178, 0.0409], ["As", 0.6169, 0.3691, 0.0403], ["As", 0.8782, 0.1216, 0.0367], ["As", 0.6109, 0.8788, 0.0359], ["As", 0.8818, 0.6252, 0.0436], ["Ga", 0.0124, 0.2512, 0.9997], ["In", 0.2469, 0.0286, 0.0025], ["Ga", 0.0116, 0.7324, 0.0014], ["In", 0.2309, 0.5174, 0.9975], ["Ga", 0.5106, 0.2469, 0.9934], ["In", 0.7182, 0.0335, 0.9862], ["Ga", 0.5025, 0.7232, 0.9957], ["In", 0.7384, 0.5091, 0.0001], ["Pr", 0.1384, 0.5526, 0.6128], ["Hf", 0.0533, 0.2041, 0.6326], ["O", 0.441, 0.0057, 0.6292], ["O", 0.1272, 0.6316, 0.8809], ["Pr", 0.244, 0.4912, 0.4804], ["O", 0.9259, 0.074, 0.7527], ["Pr", 0.7578, 0.9936, 0.8813], ["O", 0.7294, 0.8213, 0.7632], ["O", 0.3064, 0.0501, 0.9461], ["Pr", 0.5677, 0.1552, 0.608], ["O", 0.3175, 0.0246, 0.8092], ["Pr", 0.5878, 0.4866, 0.6306], ["O", 0.2324, 0.2522, 0.8755], ["O", 0.4655, 0.6614, 0.6275], ["O", 0.124, 0.0934, 0.4421], ["O", 0.4898, 0.6794, 0.51], ["Pr", 0.8513, 0.6524, 0.5886], ["O", 0.5436, 0.0739, 0.7931], ["O", 0.4449, 0.5023, 0.7082], ["Pr", 0.6111, 0.2872, 0.7147], ["O", 0.6021, 0.8888, 0.8622], ["Pr", 0.7437, 0.7239, 0.935], ["O", 0.9344, 0.7937, 0.9597], ["O", 0.1027, 0.7949, 0.7343], ["O", 0.4368, 0.4379, 0.4668], ["Pr", 0.1737, 0.0516, 0.8546], ["Pr", 0.4764, 0.8748, 0.5025], ["Pr", 0.5683, 0.8429, 0.6206], ["O", 0.632, 0.5964, 0.4512], ["Pr", 0.9041, 0.4453, 0.6734], ["O", 0.6765, 0.9128, 0.9422], ["O", 0.6055, 0.6163, 0.975], ["Pr", 0.3101, 0.0516, 0.6834], ["Pr", 0.2695, 0.8446, 0.7753], ["O", 0.5725, 0.0315, 0.4672], ["Pr", 0.2598, 0.2575, 0.9396], ["O", 0.9439, 0.4272, 0.8726], ["Pr", 0.8257, 0.3082, 0.91], ["O", 0.6695, 0.7083, 0.568], ["O", 0.5398, 0.31, 0.649], ["O", 0.429, 0.2067, 0.7116], ["Pr", 0.9917, 0.988, 0.9552], ["O", 0.8796, 0.4108, 0.449], ["O", 0.8947, 0.6885, 0.8117], ["O", 0.7373, 0.4928, 0.5195], ["O", 0.6673, 0.8174, 0.4879], ["O", 0.5876, 0.7791, 0.6893], ["Pr", 0.9311, 0.8681, 0.7672], ["O", 0.913, 0.5623, 0.7301], ["O", 0.6452, 0.5864, 0.7795], ["Pr", 0.3049, 0.7046, 0.8997], ["Pr", 0.8541, 0.3283, 0.5728], ["Hf", 0.8931, 0.5273, 0.4948], ["O", 0.2267, 0.2061, 0.6403], ["Pr", 0.2015, 0.4307, 0.8468], ["O", 0.8322, 0.6778, 0.4859], ["O", 0.8186, 0.803, 0.8808], ["O", 0.8782, 0.0894, 0.5283], ["Pr", 0.2673, 0.9258, 0.5912], ["Pr", 0.3669, 0.1968, 0.7758], ["O", 0.6944, 0.984, 0.6028], ["Pr", 0.5537, 0.347, 0.5224], ["O", 0.9762, 0.2418, 0.6863], ["Pr", 0.0743, 0.1071, 0.5087], ["O", 0.4365, 0.2229, 0.5597], ["O", 0.2111, 0.2808, 0.4897], ["O", 0.2144, 0.1551, 0.7345], ["O", 0.5376, 0.3264, 0.7784], ["Hf", 0.4705, 0.9613, 0.8334], ["O", 0.7876, 0.4695, 0.6126], ["O", 0.1382, 0.4135, 0.7071], ["O", 0.5184, 0.4819, 0.5648], ["O", 0.3013, 0.4422, 0.621], ["O", 0.9426, 0.9509, 0.4623], ["O", 0.3758, 0.546, 0.8705], ["Pr", 0.8838, 0.0013, 0.5884], ["O", 0.3551, 0.883, 0.8734], ["O", 0.8089, 0.5063, 0.9447], ["O", 0.3814, 0.9041, 0.7217], ["O", 0.6769, 0.2627, 0.5639], ["O", 0.984, 0.3263, 0.954], ["O", 0.2385, 0.8796, 0.6535], ["O", 0.2127, 0.4548, 0.9405], ["Pr", 0.0208, 0.5181, 0.9296], ["O", 0.1158, 0.1421, 0.98], ["Pr", 0.265, 0.3024, 0.5727], ["O", 0.0546, 0.1707, 0.8178], ["O", 0.4859, 0.8351, 0.7941], ["Pr", 0.0585, 0.8085, 0.6687], ["O", 0.3871, 0.8965, 0.4431], ["O", 0.8674, 0.2967, 0.7793], ["O", 0.4272, 0.8439, 0.5672], ["O", 0.1597, 0.9476, 0.5319], ["O", 0.0483, 0.5477, 0.4646], ["O", 0.0314, 0.3771, 0.6192], ["O", 0.1978, 0.7315, 0.5766], ["Hf", 0.6552, 0.6523, 0.5126], ["Pr", 0.317, 0.3645, 0.6811], ["Pr", 0.0853, 0.7705, 0.5226], ["O", 0.1092, 0.8817, 0.8154], ["O", 0.2399, 0.704, 0.4828], ["Pr", 0.376, 0.7041, 0.6883], ["O", 0.9681, 0.5415, 0.5463], ["O", 0.1168, 0.6422, 0.9768], ["O", 0.4371, 0.3322, 0.957], ["O", 0.0707, 0.46, 0.7934], ["Pr", 0.4782, 0.9681, 0.9288], ["O", 0.5822, 0.1305, 0.9678], ["O", 0.3084, 0.6546, 0.7562], ["Pr", 0.7681, 0.0007, 0.4831], ["O", 0.026, 0.0282, 0.6403], ["O", 0.8664, 0.9783, 0.8234], ["O", 0.637, 0.6337, 0.8856], ["O", 0.0896, 0.1892, 0.5719], ["Pr", 0.5359, 0.4951, 0.9136], ["O", 0.2449, 0.4887, 0.5444], ["O", 0.8923, 0.8768, 0.6975], ["Pr", 0.0662, 0.2708, 0.7481], ["Pr", 0.5972, 0.2351, 0.8371], ["Pr", 0.6823, 0.7361, 0.8275], ["Pr", 0.3866, 0.6314, 0.5657], ["Pr", 0.7266, 0.6529, 0.724], ["O", 0.7084, 0.4645, 0.6897], ["O", 0.5119, 0.0937, 0.8738], ["O", 0.1957, 0.6385, 0.6725], ["Pr", 0.4519, 0.5154, 0.7762], ["O", 0.8371, 0.0947, 0.9376], ["O", 0.643, 0.361, 0.8859], ["O", 0.8734, 0.1891, 0.6167], ["O", 0.4292, 0.7687, 0.9507], ["O", 0.9434, 0.8175, 0.5695], ["Pr", 0.5811, 0.9333, 0.7393], ["O", 0.6722, 0.101, 0.7028], ["O", 0.0503, 0.9556, 0.8963], ["O", 0.304, 0.3818, 0.793], ["Hf", 0.896, 0.1427, 0.8064], ["Pr", 0.0027, 0.7818, 0.8601], ["Pr", 0.1198, 0.5844, 0.7391], ["O", 0.9669, 0.6287, 0.6421], ["Pr", 0.8608, 0.0699, 0.6895], ["Pr", 0.8872, 0.483, 0.8071], ["O", 0.7854, 0.1851, 0.8519]]}, "structure_after_r2scan": {"lattice_angstrom": [[11.782, 0.0, 0.0], [0.0, 11.782, 0.0], [0.0, 0.0, 34.431]], "sites_fractional": [["Ga", 0.0229, 0.0035, 0.4249], ["In", 0.2415, 0.2327, 0.4404], ["Ga", 0.9957, 0.4788, 0.4192], ["In", 0.268, 0.7809, 0.4288], ["Ga", 0.5092, 0.9867, 0.4269], ["In", 0.7841, 0.2912, 0.4219], ["Ga", 0.5116, 0.5021, 0.4325], ["In", 0.7251, 0.7055, 0.4403], ["As", 0.1288, 0.3594, 0.3854], ["As", 0.3931, 0.1323, 0.3915], ["As", 0.1182, 0.8704, 0.3826], ["As", 0.3901, 0.6283, 0.3893], ["As", 0.6126, 0.3758, 0.3856], ["As", 0.8883, 0.1258, 0.3863], ["As", 0.6274, 0.8566, 0.388], ["As", 0.8823, 0.6273, 0.3865], ["Ga", 0.0037, 0.25, 0.3412], ["In", 0.2575, 0.0074, 0.3448], ["Ga", 0.997, 0.7464, 0.3418], ["In", 0.254, 0.5032, 0.3441], ["Ga", 0.4982, 0.2478, 0.3431], ["In", 0.748, 0.9965, 0.3439], ["Ga", 0.502, 0.7487, 0.3431], ["In", 0.7527, 0.5039, 0.3422], ["As", 0.1151, 0.125, 0.2994], ["As", 0.385, 0.375, 0.2994], ["As", 0.1151, 0.625, 0.2994], ["As", 0.385, 0.875, 0.2994], ["As", 0.6151, 0.125, 0.2994], ["As", 0.885, 0.375, 0.2994], ["As", 0.6151, 0.625, 0.2994], ["As", 0.885, 0.875, 0.2994], ["Ga", 0.0, 0.0, 0.2566], ["In", 0.25, 0.25, 0.2566], ["Ga", 0.0, 0.5, 0.2566], ["In", 0.25, 0.75, 0.2566], ["Ga", 0.5, 0.0, 0.2566], ["In", 0.75, 0.25, 0.2566], ["Ga", 0.5, 0.5, 0.2566], ["In", 0.75, 0.75, 0.2566], ["As", 0.1151, 0.375, 0.2139], ["As", 0.385, 0.125, 0.2139], ["As", 0.1151, 0.875, 0.2139], ["As", 0.385, 0.625, 0.2139], ["As", 0.6151, 0.375, 0.2139], ["As", 0.885, 0.125, 0.2139], ["As", 0.6151, 0.875, 0.2139], ["As", 0.885, 0.625, 0.2139], ["Ga", 0.0, 0.25, 0.1711], ["In", 0.25, 0.0, 0.1711], ["Ga", 0.0, 0.75, 0.1711], ["In", 0.25, 0.5, 0.1711], ["Ga", 0.5, 0.25, 0.1711], ["In", 0.75, 0.0, 0.1711], ["Ga", 0.5, 0.75, 0.1711], ["In", 0.75, 0.5, 0.1711], ["As", 0.1151, 0.125, 0.1283], ["As", 0.385, 0.375, 0.1283], ["As", 0.1151, 0.625, 0.1283], ["As", 0.385, 0.875, 0.1283], ["As", 0.6151, 0.125, 0.1283], ["As", 0.885, 0.375, 0.1283], ["As", 0.6151, 0.625, 0.1283], ["As", 0.885, 0.875, 0.1283], ["Ga", 0.994, 0.0046, 0.084], ["In", 0.247, 0.2548, 0.0863], ["Ga", 0.9959, 0.5016, 0.0866], ["In", 0.2495, 0.7521, 0.0842], ["Ga", 0.5006, 0.9975, 0.084], ["In", 0.7504, 0.2495, 0.084], ["Ga", 0.499, 0.4978, 0.0842], ["In", 0.739, 0.7618, 0.0839], ["As", 0.1104, 0.3793, 0.0443], ["As", 0.3909, 0.1381, 0.0452], ["As", 0.1142, 0.8823, 0.041], ["As", 0.3772, 0.6178, 0.0411], ["As", 0.6147, 0.3729, 0.0402], ["As", 0.8728, 0.1199, 0.0378], ["As", 0.6068, 0.8794, 0.0362], ["As", 0.8772, 0.626, 0.0461], ["Ga", 0.003, 0.2519, 0.0008], ["In", 0.2414, 0.0333, 0.0042], ["Ga", 0.0013, 0.738, 0.0038], ["In", 0.221, 0.5201, 0.9984], ["Ga", 0.5043, 0.2495, 0.9944], ["In", 0.714, 0.0359, 0.9855], ["Ga", 0.4948, 0.7277, 0.9957], ["In", 0.7335, 0.5185, 0.0004], ["Pr", 0.1266, 0.5672, 0.6129], ["Hf", 0.0369, 0.2197, 0.635], ["O", 0.4341, 0.0111, 0.6295], ["O", 0.1145, 0.6443, 0.8848], ["Pr", 0.2514, 0.516, 0.4841], ["O", 0.9228, 0.0844, 0.7546], ["Pr", 0.7448, 0.0014, 0.8807], ["O", 0.7245, 0.8313, 0.7649], ["O", 0.3083, 0.0579, 0.9499], ["Pr", 0.5619, 0.1588, 0.6106], ["O", 0.3163, 0.0332, 0.8096], ["Pr", 0.5883, 0.4997, 0.6342], ["O", 0.2274, 0.2515, 0.8779], ["O", 0.4596, 0.6624, 0.6318], ["O", 0.1222, 0.1052, 0.4461], ["O", 0.4571, 0.6567, 0.5117], ["Pr", 0.8442, 0.6593, 0.5855], ["O", 0.5393, 0.0821, 0.7929], ["O", 0.4396, 0.5106, 0.7082], ["Pr", 0.6033, 0.2939, 0.7139], ["O", 0.594, 0.887, 0.8627], ["Pr", 0.7355, 0.7304, 0.9342], ["O", 0.9177, 0.8054, 0.9654], ["O", 0.0964, 0.7989, 0.7364], ["O", 0.4251, 0.4198, 0.466], ["Pr", 0.17, 0.0556, 0.8535], ["Pr", 0.4739, 0.85, 0.5042], ["Pr", 0.56, 0.8469, 0.6229], ["O", 0.6297, 0.5666, 0.4606], ["Pr", 0.894, 0.4587, 0.673], ["O", 0.6643, 0.9161, 0.9436], ["O", 0.5977, 0.621, 0.9756], ["Pr", 0.2997, 0.0613, 0.6837], ["Pr", 0.265, 0.8552, 0.7743], ["O", 0.5964, 0.0065, 0.4716], ["Pr", 0.2553, 0.2573, 0.9412], ["O", 0.9352, 0.4321, 0.8739], ["Pr", 0.8154, 0.3148, 0.9095], ["O", 0.6502, 0.7003, 0.5746], ["O", 0.5366, 0.3202, 0.6481], ["O", 0.4187, 0.2187, 0.7095], ["Pr", 0.9865, 0.9912, 0.9541], ["O", 0.8796, 0.4091, 0.4521], ["O", 0.8879, 0.697, 0.8114], ["O", 0.7693, 0.5125, 0.5283], ["O", 0.6571, 0.777, 0.4961], ["O", 0.5855, 0.7821, 0.6903], ["Pr", 0.9267, 0.8788, 0.768], ["O", 0.9103, 0.5697, 0.7309], ["O", 0.6377, 0.5927, 0.7822], ["Pr", 0.2946, 0.7206, 0.8992], ["Pr", 0.8404, 0.3314, 0.574], ["Hf", 0.9102, 0.5466, 0.4961], ["O", 0.2107, 0.2174, 0.6391], ["Pr", 0.2023, 0.431, 0.8492], ["O", 0.8648, 0.6952, 0.4809], ["O", 0.8166, 0.8139, 0.8823], ["O", 0.8626, 0.0935, 0.5287], ["Pr", 0.2656, 0.9297, 0.5922], ["Pr", 0.3657, 0.202, 0.7746], ["O", 0.6865, 0.9908, 0.6057], ["Pr", 0.5246, 0.3278, 0.5243], ["O", 0.9662, 0.2605, 0.6885], ["Pr", 0.0577, 0.1157, 0.5118], ["O", 0.4165, 0.2296, 0.5647], ["O", 0.211, 0.2843, 0.4972], ["O", 0.2073, 0.1537, 0.7366], ["O", 0.5383, 0.3316, 0.7772], ["Hf", 0.4693, 0.9679, 0.8325], ["O", 0.7804, 0.4791, 0.6135], ["O", 0.1471, 0.4178, 0.7103], ["O", 0.5357, 0.4944, 0.5583], ["O", 0.2975, 0.4588, 0.6183], ["O", 0.9592, 0.9471, 0.4697], ["O", 0.364, 0.5523, 0.8752], ["Pr", 0.8729, 0.0184, 0.5911], ["O", 0.3508, 0.8978, 0.8744], ["O", 0.8079, 0.523, 0.9463], ["O", 0.3759, 0.9103, 0.7201], ["O", 0.6653, 0.2561, 0.5599], ["O", 0.9609, 0.3318, 0.9581], ["O", 0.2158, 0.9028, 0.6537], ["O", 0.1967, 0.4496, 0.9435], ["Pr", 0.0123, 0.5216, 0.9306], ["O", 0.109, 0.1452, 0.9811], ["Pr", 0.2388, 0.3117, 0.573], ["O", 0.0527, 0.1817, 0.8189], ["O", 0.4769, 0.8436, 0.7935], ["Pr", 0.0494, 0.8141, 0.6714], ["O", 0.3868, 0.9018, 0.4464], ["O", 0.8637, 0.3051, 0.7817], ["O", 0.4245, 0.8393, 0.5685], ["O", 0.1449, 0.967, 0.539], ["O", 0.0615, 0.5306, 0.4643], ["O", 0.0218, 0.3931, 0.6198], ["O", 0.1902, 0.7407, 0.5792], ["Hf", 0.6207, 0.6134, 0.5252], ["Pr", 0.3135, 0.3745, 0.6784], ["Pr", 0.0725, 0.7882, 0.5242], ["O", 0.106, 0.8907, 0.8153], ["O", 0.2254, 0.7204, 0.4825], ["Pr", 0.3732, 0.7057, 0.6923], ["O", 0.9903, 0.5908, 0.5447], ["O", 0.103, 0.6433, 0.9801], ["O", 0.4278, 0.3394, 0.9606], ["O", 0.0758, 0.4653, 0.7948], ["Pr", 0.4729, 0.9723, 0.9274], ["O", 0.5743, 0.1316, 0.9701], ["O", 0.3041, 0.6605, 0.7593], ["Pr", 0.7797, 0.947, 0.4952], ["O", 0.0063, 0.0469, 0.6419], ["O", 0.8688, 0.9872, 0.8263], ["O", 0.6333, 0.6374, 0.8861], ["O", 0.0516, 0.2122, 0.5727], ["Pr", 0.5241, 0.5036, 0.914], ["O", 0.2358, 0.4997, 0.5469], ["O", 0.8864, 0.8894, 0.7], ["Pr", 0.0629, 0.2782, 0.7494], ["Pr", 0.5982, 0.2434, 0.8363], ["Pr", 0.6835, 0.7406, 0.8283], ["Pr", 0.3708, 0.6328, 0.5733], ["Pr", 0.7231, 0.6608, 0.7274], ["O", 0.6996, 0.4756, 0.6914], ["O", 0.5273, 0.0951, 0.8742], ["O", 0.1878, 0.6475, 0.6737], ["Pr", 0.4499, 0.5183, 0.7757], ["O", 0.8297, 0.0962, 0.9375], ["O", 0.6312, 0.3641, 0.8888], ["O", 0.8495, 0.2052, 0.6225], ["O", 0.4161, 0.7737, 0.952], ["O", 0.9112, 0.8387, 0.5629], ["Pr", 0.5756, 0.9387, 0.7388], ["O", 0.6631, 0.1069, 0.7042], ["O", 0.0658, 0.9499, 0.8989], ["O", 0.3139, 0.381, 0.7993], ["Hf", 0.8949, 0.1511, 0.808], ["Pr", 0.9985, 0.7916, 0.8598], ["Pr", 0.1175, 0.5904, 0.7404], ["O", 0.9545, 0.6457, 0.6411], ["Pr", 0.8539, 0.0817, 0.6921], ["Pr", 0.8911, 0.4898, 0.8079], ["O", 0.7813, 0.1931, 0.8534]]}, "definitions": "The barrier for holes is the channel's valence edge less the insulator's, and that for electrons is the insulator's conduction edge less the channel's. By our own rule, the glass's valence edge passes over one filled level for every 20 anions, which in oxides usually puts it 0.2 to 0.7 eV under the highest, and with nitrogen can put it further. Its conduction edge passes over up to as many empty levels that are spread over fewer than ten atoms.", "run_times": ["r²SCAN and HSE06 on the channel's crystal in our DFT code (8 atoms): 279 s on 16 vCPUs (AMD EPYC).", "melt, quench and vibrations of the glass with PET-MAD, 6 runs (97 atoms): 2,466 to 2,612 s each on 4 vCPUs (AMD EPYC).", "r²SCAN relaxation of the glass in our DFT code, 6 runs (97 atoms): 261 to 1,078 s each on 16 vCPUs (AMD EPYC, Intel Xeon).", "levels of the glass in our DFT code, once with HSE06 and twice with dielectric-dependent PBE0, 6 runs (97 atoms): 232 to 570 s each on 16 vCPUs (AMD EPYC, Intel Xeon).", "melt and quench of the insulator on the channel with PET-MAD, 10 runs (230 atoms): 628 to 1,775 s each on 16 vCPUs (AMD EPYC, Intel Xeon).", "r²SCAN relaxation of the stack in our DFT code, 10 runs (230 atoms): 394 to 1,621 s each on 16 vCPUs (AMD EPYC, Intel Xeon)."]}